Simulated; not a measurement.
{"property": "core-level binding energies and their shifts (XPS)", "surface": "Si(100)-(2×1), with one F on each dimer atom", "species": "CoCp(CO)2 (dicarbonyl(cyclopentadienyl)cobalt), after a reaction on the surface. 1 of its O is bonded to 1 Si of the surface; 1 of its C is bonded to 1 Si of the surface. It has gone into one of the slab's bonds. Within the slab 1 Si–Si bond opened.", "structure_from": "r²SCAN+rVV10 in our DFT code relaxed it, after a search with a learned potential. That search was for the whole adsorbate and met this product on the way, so other products may lie lower, and the barrier to it wasn't calculated. In that functional it lies at -0.73 eV from the clean slab and the free adsorbate.", "series": ["Core levels of the products of the adsorption of CoCp(CO)2 on Si(100), changing how the surface is ended"], "slab": "The slab was cut from the bulk crystal, with 7 atomic layers and an H-capped back. The lowest 2 layers and their H are held. Here its cell has 56 Si, 21 H, 8 F, Co, 7 C and 2 O in all, on 1.18 nm², which makes 0.85 of the added species per nm².", "definition": "A binding energy is the energy that takes one electron out of that atom's core shell, with the other electrons relaxed and the nuclei held, as in the main line of an X-ray photoelectron spectrum (XPS). It counts from the clean face's vacuum level, with the substrate's own lines held where they are on the clean face, as spectra are aligned in practice. A measured spectrum counts from the sample's Fermi level, and so lies several eV lower, so it's the distances between the lines here, the substrate's included, that compare with one. A shift is this line less the other, so that a positive one is a higher binding energy. Its initial-state part is the change in the depth of the shell's Kohn–Sham level without a hole, and its final-state part is the rest, which is negative where the hole is better screened. Satellites, multiplets and vibrations are left out.", "method": "Plane-wave PAW DFT in VASP 6.6.1, in r²SCAN, HSE06 and PBEsol, all on that one structure, with a cutoff of 450 eV, real-space projectors, Gaussian smearing of 0.05 eV, a shifted 2×2 mesh, and the Coulomb kernel cut off across the vacuum. The PAW files are Si_GW, H, F, Co, C and O. Each energy is the difference of two self-consistent total energies, with and without the hole (ΔSCF). The hole is spherical and has no spin, and the rest of the core is frozen. The runs have no spin. The electron leaves the slab. Our own classical correction turns the thin slab, with a hole in every cell, into a thick solid with one hole. It treats the hole as a charge in a layered dielectric (after Komsa and Pasquarello, Phys. Rev. Lett. 110, 095505, 2013), whose permittivity is the slab's own answer to a field in r²SCAN. With a hole the bands' fillings are held, with few or no empty bands, so VASP's warnings of too few bands and of their order are expected. The energy is minimised until a step gains under 3 meV, or for at most 16 steps (twice, if those still gain over 30), in PBEsol from the ground state's orbitals, and then in each other functional from the last one's. That aims at the state which grows out of the ground state, though where the hole pulls an empty level down, electrons can drift into it. HSE06 took one point of that mesh, plus r²SCAN's change from there to the whole mesh. Charges are Bader's, from critic2, and count the hole's own. They're only a rough guide to a shift, since a hole makes its atom's basin swell, and the border between two atoms of one element moves easily. So a species' gain of Bader electrons overstates what the hole draws from the slab, most of all where its atom is bonded to the surface. A bond here is a distance within about 0.4 Å of the sum of two covalent radii.", "scale": "The calculation gives only differences, so each functional is made to match one measured line of each element, which no shift depends on: Co 2p3/2 at 778.06 eV from the Fermi level in CoTe₂ (as given by Shelke et al., 2025), with HSE06 made to match r²SCAN on CoCp(CO)2 gas instead; O 1s at 539.9 eV in H2O gas (as given by Ozaki et al., 2016); C 1s at 290.84 eV in CH4 gas (as given by Wang and Chong, 2025); Si 2p3/2 at 107.1 eV in SiH4 gas (our estimate from the 107.3 eV that Ozaki et al., 2016 give for Si 2p, which we take for the doublet's centre). ", "known_errors": "Our lab check was on bare and ended faces of Si, Ge, diamond and SiC, small organic molecules on Si and Ge, and bare III–V faces. r²SCAN missed 31 measured shifts between two lines of one element in one sample by 0.12 eV on average, or 25% of their mean size (HSE06 by 0.12 eV and PBEsol by 0.14 eV), and by 0.6 at most, and had the right sign in 24 of the 25 of 0.2 eV or more. It missed 6 distances between lines of unlike elements by 0.17 eV on average, or 0.06% (HSE06 by 0.16 eV and PBEsol by 0.24 eV), and by 0.3 at most. In a change of those from one species or surface to another it missed by 0.23 eV, or 25% of the changes' mean size. That met our own marks. It had no case like this one, with such a species on this sort of substrate, so these values' errors may be larger. A transition metal's own line in a compound is less sure: r²SCAN missed 6 measured shifts of Ti, Cr, Fe and Co between gases by 0.45 eV on average, or 18% (HSE06 by 0.30 eV). The scale of Co is set in a metallic crystal, and carries over to other materials less well. On such scales r²SCAN's binding energies of gases were off from measurements by -0.1 to +0.1 eV for Sn, -1.2 to -0.3 eV for Ti, -1.1 to -0.3 eV for Cr, +0.3 to +0.4 eV for Fe and +0.2 to +0.9 eV for Co (at most 0.3%), and no other element was tested. A distance between such a line and another element's has that error too, and shifts between like compounds should be surer. On the molecules by which we chose the PAW files, r²SCAN's shifts differed on average from those of all-electron PySCF, whose whole core relaxes, by 0.04 eV for Co (5%; 2 molecules; 0.17 eV in the final-state part alone), 0.03 eV for O (2%; 8 molecules; 0.05 eV in the final-state part alone), 0.05 eV for C (1%; 10 molecules; 0.03 eV in the final-state part alone) and 0.18 eV for Si (7%; 6 molecules; 0.11 eV in the final-state part alone). In tests on a few insulators and semiconductors, a line moved by 0.03 eV on average and 0.16 at most with the holes twice as far apart, at the same coverage (21 holes, in PBEsol); by 0.03 eV on average and 0.10 at most with a thicker slab (9 holes, in PBEsol); by 0.01 eV on average and 0.08 at most with a finer k-mesh (15 holes, in PBEsol); by 0.03 eV on average and 0.13 at most with a cutoff of 600 eV and exact projectors (9 holes, in r²SCAN). No shift of a surface species from a free molecule was checked against measurements, and such a one also has the error of the face's vacuum level. The lines are for this coverage, and include the field of the species in the other cells. In three PBEsol tests outside metals, a quarter of the coverage moved a line by 0.14 to 0.37 eV, or 14 to 27% of the species' change to the vacuum level. A line also depends on its structure: bonds 0.02 Å shorter moved one molecule's Hf 4f by 0.22 eV.", "substrate": {"about": "Its own lines are of a hole on one atom near the clean slab's middle, which is only 6 Å under its outermost atoms, moved by their initial-state shifts to the mean of that element's atoms there.", "binding_energy_eV": {"Si 2p3/2": {"r²SCAN": 105.54, "HSE06": 105.72, "PBEsol": 105.63}}, "standard_deviation_of_those_atoms'_levels_in_r²SCAN_eV": {"Si": 0.11}, "electronic_permittivity_in_the_slab's_middle_in_r²SCAN": 11.3, "change_of_the_vacuum_level_from_the_clean_face's_in_r²SCAN_eV": -1.08}, "lines": [{"line": "Co 2p3/2", "atom": "Co1", "which_is": "Co in C7H5CoO2, bonded to 7 C", "atoms_like_it_with_itself": 1, "bond_lengths_ang": {"C": "1.74 to 2.09"}, "height_over_the_clean_face's_outermost_heavy_atom_ang": 1.5, "binding_energy_eV": {"r²SCAN": 785.94, "HSE06": 786.08, "PBEsol": 785.8}, "shifts": [{"from": "free CoCp(CO)2's Co bonded to 7 C", "eV": {"r²SCAN": -0.53, "HSE06": -0.39, "PBEsol": -0.63}, "initial-state_part_in_r²SCAN_eV": 1.42, "final-state_part_in_r²SCAN_eV": -1.95}], "in_r²SCAN": {"bader_charge_without_and_with_the_hole_e": [0.62, 0.47], "species'_gain_of_bader_electrons_with_the_hole": 0.33, "correction_for_the_hole's_images_already_included_eV": 2.93}}, {"line": "O 1s", "atom": "O2", "which_is": "O in C7H5CoO2, bonded to C, and to Si of the surface", "atoms_like_it_with_itself": 1, "bond_lengths_ang": {"C": [1.38], "surface Si": [1.64]}, "height_over_the_clean_face's_outermost_heavy_atom_ang": -0.5, "binding_energy_eV": {"r²SCAN": 538.09, "HSE06": 538.04, "PBEsol": 538.15}, "shifts": [{"from": "free CoCp(CO)2's O bonded to C", "eV": {"r²SCAN": -0.94, "HSE06": -1.06, "PBEsol": -0.94}, "initial-state_part_in_r²SCAN_eV": 1.01, "final-state_part_in_r²SCAN_eV": -1.95}], "in_r²SCAN": {"bader_charge_without_and_with_the_hole_e": [-1.41, -0.85], "species'_gain_of_bader_electrons_with_the_hole": 0.27, "correction_for_the_hole's_images_already_included_eV": 2.82}}, {"line": "C 1s", "atom": "C3", "which_is": "C in C7H5CoO2, bonded to O and Co, and to Si of the surface", "atoms_like_it_with_itself": 1, "bond_lengths_ang": {"O": [1.38], "Co": [1.76], "surface Si": [1.87]}, "height_over_the_clean_face's_outermost_heavy_atom_ang": -0.1, "binding_energy_eV": {"r²SCAN": 290.69, "HSE06": 290.78, "PBEsol": 290.89}, "shifts": [{"from": "free CoCp(CO)2's C bonded to O and Co", "eV": {"r²SCAN": -2.14, "HSE06": -2.44, "PBEsol": -1.98}, "initial-state_part_in_r²SCAN_eV": 0.6, "final-state_part_in_r²SCAN_eV": -2.74}], "in_r²SCAN": {"bader_charge_without_and_with_the_hole_e": [-0.33, -0.71], "species'_gain_of_bader_electrons_with_the_hole": 0.36, "correction_for_the_hole's_images_already_included_eV": 2.98}}, {"line": "O 1s", "atom": "O4", "which_is": "O in C7H5CoO2, bonded to C", "atoms_like_it_with_itself": 1, "bond_lengths_ang": {"C": [1.15]}, "height_over_the_clean_face's_outermost_heavy_atom_ang": 1.5, "binding_energy_eV": {"r²SCAN": 538.66, "HSE06": 538.85, "PBEsol": 538.61}, "shifts": [{"from": "free CoCp(CO)2's O bonded to C", "eV": {"r²SCAN": -0.36, "HSE06": -0.26, "PBEsol": -0.48}, "initial-state_part_in_r²SCAN_eV": 1.18, "final-state_part_in_r²SCAN_eV": -1.54}], "in_r²SCAN": {"bader_charge_without_and_with_the_hole_e": [-1.14, -0.69], "species'_gain_of_bader_electrons_with_the_hole": 0.24, "correction_for_the_hole's_images_already_included_eV": 3.03}}, {"line": "C 1s", "atom": "C5", "which_is": "C in C7H5CoO2, bonded to O and Co", "atoms_like_it_with_itself": 1, "bond_lengths_ang": {"O": [1.15], "Co": [1.74]}, "height_over_the_clean_face's_outermost_heavy_atom_ang": 1.4, "doubt": "Its energy was slow to settle, probably as electrons drifted into a level that the hole pulls down. So every functional's value may include some or all of that transfer, and a measured line may be split, or lie higher. ", "binding_energy_eV": {"r²SCAN": 292.31, "HSE06": 292.86, "PBEsol": 292.26}, "shifts": [{"from": "free CoCp(CO)2's C bonded to O and Co", "eV": {"r²SCAN": -0.52, "HSE06": -0.36, "PBEsol": -0.61}, "initial-state_part_in_r²SCAN_eV": 1.08, "final-state_part_in_r²SCAN_eV": -1.6}], "in_r²SCAN": {"bader_charge_without_and_with_the_hole_e": [0.98, 0.4], "species'_gain_of_bader_electrons_with_the_hole": 0.27, "correction_for_the_hole's_images_already_included_eV": 3.01}}, {"line": "C 1s", "atom": "C6", "which_is": "C in C7H5CoO2, bonded to H, 2 C and Co", "atoms_like_it_with_itself": 5, "bond_lengths_ang": {"H": [1.08], "C": [1.42, 1.43], "Co": [2.06]}, "height_over_the_clean_face's_outermost_heavy_atom_ang": 2.0, "binding_energy_eV": {"r²SCAN": 290.49, "HSE06": 290.55, "PBEsol": 290.54}, "shifts": [{"from": "free CoCp(CO)2's C bonded to H, 2 C and Co", "eV": {"r²SCAN": -0.41, "HSE06": -0.33, "PBEsol": -0.48}, "initial-state_part_in_r²SCAN_eV": 1.06, "final-state_part_in_r²SCAN_eV": -1.47}], "in_r²SCAN": {"bader_charge_without_and_with_the_hole_e": [-0.09, -1.22], "species'_gain_of_bader_electrons_with_the_hole": 0.23, "range_of_the_like_atoms'_initial-state_shifts_from_this_one_eV": [-0.07, 0.07], "correction_for_the_hole's_images_already_included_eV": 3.08}}, {"line": "Si 2p3/2", "atom": "Si7", "which_is": "surface Si bonded to F and 2 Si, and to O of the species", "atoms_like_it_with_itself": 1, "bond_lengths_ang": {"F": [1.6], "Si": [2.32, 2.36], "species O": [1.64]}, "height_over_the_clean_face's_outermost_heavy_atom_ang": -1.4, "binding_energy_eV": {"r²SCAN": 107.47, "HSE06": 107.62, "PBEsol": 107.37}, "shifts": [{"from": "the substrate's own line", "eV": {"r²SCAN": 1.93, "HSE06": 1.89, "PBEsol": 1.73}, "initial-state_part_in_r²SCAN_eV": 1.18, "final-state_part_in_r²SCAN_eV": 0.75}], "in_r²SCAN": {"bader_charge_without_and_with_the_hole_e": [1.53, 0.88], "correction_for_the_hole's_images_already_included_eV": 2.65}}, {"line": "Si 2p3/2", "atom": "Si8", "which_is": "surface Si bonded to F and 2 Si, and to C of the species", "atoms_like_it_with_itself": 1, "bond_lengths_ang": {"F": [1.61], "Si": [2.35, 2.36], "species C": [1.87]}, "height_over_the_clean_face's_outermost_heavy_atom_ang": -1.4, "binding_energy_eV": {"r²SCAN": 106.62, "HSE06": 106.76, "PBEsol": 106.6}, "shifts": [{"from": "the substrate's own line", "eV": {"r²SCAN": 1.08, "HSE06": 1.04, "PBEsol": 0.97}, "initial-state_part_in_r²SCAN_eV": 0.5, "final-state_part_in_r²SCAN_eV": 0.58}], "in_r²SCAN": {"bader_charge_without_and_with_the_hole_e": [1.55, 0.47], "correction_for_the_hole's_images_already_included_eV": 2.69}}], "agreement_of_the_functionals": {"shifts_whose_sign_they_agree_on": 8, "shifts_whose_sign_they_disagree_on": 0, "their_mean_span": "0.22 eV, or 22% of the shifts' mean size"}, "clean_face's_top_atoms'_binding_energies_in_r²SCAN_eV": ["Si bonded to F and 3 Si, 1.5 Å deep: 106.64", "Si bonded to 4 Si, 2.7 Å deep: 105.44"], "structure": {"about": "In Å, with z along the outward normal. The atoms with lines are numbered, and the rest of the species and the slab's nearest atoms follow.", "cell_ang": [[10.872, 0.0, 0.0], [0.0, 10.872, 0.0], [0.0, 0.0, 25.0]], "atoms": ["Co1 0.00 0.00 0.00", "O2 -1.89 -0.06 -2.00", "C3 -0.65 -0.47 -1.56", "O4 2.57 -1.31 -0.03", "C5 1.53 -0.83 -0.10", "C6 -1.09 1.68 0.49", "Si7 -2.62 1.06 -2.95", "Si8 0.14 -1.54 -2.87", "C -0.78 -0.09 1.93", "C 0.40 0.71 1.93", "C 0.22 1.80 1.04", "C -1.70 0.52 1.03", "H -0.93 -1.00 2.48", "H 1.31 0.48 2.47", "H 0.94 2.56 0.80", "H -1.53 2.36 -0.23", "H -2.68 0.14 0.77", "F -3.48 2.02 -1.99", "F 1.17 -2.60 -2.22", "Si -4.03 -0.23 -4.27", "Si 1.45 -0.13 -4.21", "Si -1.20 2.48 -4.18", "Si -1.32 -2.84 -4.20", "F 0.24 3.79 -1.48", "F 2.84 1.37 -1.50", "F -5.20 -1.61 -1.50", "F 3.02 -4.48 -1.45"]}, "run_times": ["the ground state of a slab in VASP, in PBEsol and then r²SCAN, with its answer to a field (95 atoms): 713 s on 16 vCPUs (AMD EPYC).", "the ground state of a slab in VASP, in PBEsol and then r²SCAN and then HSE06 (95 atoms): 729 s on 16 vCPUs (Intel Xeon).", "a core hole of a slab in VASP, in PBEsol and then r²SCAN, 8 runs (95 atoms): 310 to 471 s each on 16 vCPUs (AMD EPYC, Intel Xeon).", "a core hole of a slab in VASP, in PBEsol and then r²SCAN and then HSE06, 8 runs (95 atoms): 463 to 906 s each on 16 vCPUs (AMD EPYC, Intel Xeon)."]}